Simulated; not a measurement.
{"formula": "SrBiGaS4", "space_group": "P2_1/m", "property": "electric field gradients and quadrupole couplings", "method": {"name": "r²SCAN+rVV10", "program": "dft", "known_error": "In our tests on 74 crystals, 83 quadrupole couplings of various elements lay typically 10% from the measured ones, and within 25% four times in five, though small ones can be far off."}, "notes": ["The gradients are for atoms at rest. Vzz is the tensor's principal value of largest size. A coupling is the size of eQVzz/h, for the isotope's tabulated quadrupole moment Q (Stone, IAEA, INDC(NDS)-0833, 2021, and for Bi arXiv:2503.19488). A site's number counts its element's sites in the structure's order. The gradients are calculated with harder PAW data than usual, which can change the gradients at elements other than Bi by about a tenth.", "Spin–orbit coupling is left out, which can move the gradients at and beside Bi. In our tests it moved some heavy elements' by next to nothing, and Bi's in Bi₂Se₃ by over half.", "The remaining notes are on the crystal's structure and ground state.", "Without spin–orbit coupling, the gap in r²SCAN+rVV10 of a compound of Pb, Bi or Po can be far wider than the real one, as it is in PbTe and Bi₂Te₃.", "With spin–orbit coupling a gap in r²SCAN+rVV10 is usually too narrow, so it needn't be nearer the real one than the gap without."], "caution": "Some of these results are doubtful; see the notes after them.", "values": {"sites": {"Sr": {"Vzz_1e21_V_per_m2": -3.72, "asymmetry": 0.52, "isotope": "87Sr", "quadrupole_coupling_size_MHz": 27.5, "highest_NQR_line_MHz": 4.48}, "Bi": {"Vzz_1e21_V_per_m2": 30.2, "asymmetry": 0.31, "Vzz_axis": "along b", "isotope": "209Bi", "quadrupole_coupling_size_MHz": 308, "highest_NQR_line_MHz": 50.9}, "Ga": {"Vzz_1e21_V_per_m2": -1.81, "asymmetry": 0.96, "isotope": "69Ga", "quadrupole_coupling_size_MHz": 7.5, "highest_NQR_line_MHz": 4.29}, "S1": {"Vzz_1e21_V_per_m2": -6.63, "asymmetry": 0.53, "isotope": "33S", "quadrupole_coupling_size_MHz": 11.1, "highest_NQR_line_MHz": 5.81}, "S2": {"Vzz_1e21_V_per_m2": -7.94, "asymmetry": 0.28, "isotope": "33S", "quadrupole_coupling_size_MHz": 13.3, "highest_NQR_line_MHz": 6.75}, "S3": {"Vzz_1e21_V_per_m2": -3.41, "asymmetry": 0.74, "isotope": "33S", "quadrupole_coupling_size_MHz": 5.72, "highest_NQR_line_MHz": 3.11}}}, "structure": {"cell": {"a": 6.602, "b": 6.72, "c": 8.05, "beta": 107.81}, "sites": [["Sr", "2e", 0.2434, 0.25, 0.4404], ["Bi", "2e", 0.2709, 0.25, 0.9556], ["Ga", "2e", 0.7296, 0.25, 0.8096], ["S", "2e", 0.938, 0.25, 0.6359], ["S", "2e", 0.942, 0.25, 0.0891], ["S", "4f", 0.4993, 0.0079, 0.2433]], "relaxed_in": "r²SCAN+rVV10", "starting_structure": "a calculated one from the Alexandria database"}, "ground_state": {"method": "r²SCAN+rVV10", "program": "dft", "energy_above_hull_meV_per_atom": 80, "magnetic_order": "none"}, "notes_on_the_results": {"notes": ["By Löwdin's projections, Bi's p orbital along the axis of Vzz holds 0.63 electrons, and the two across it 0.70 each on average. These counts move charge from anions to cations, so they compare only between sites with like neighbours, and to about 0.03 electron. In our tests an imbalance of under 0.2 electron followed the gradient poorly.", "Where the asymmetry is near 1, Vzz's sign and axis say little."]}, "run_times": {"this_property": ["r²SCAN+rVV10 single point with electric field gradients (14 atoms, 120 k-points, 800 eV cutoff): 35 s on 16 vCPUs (AMD EPYC).", "r²SCAN+rVV10 single point (14 atoms, 120 k-points): 13 s on 16 vCPUs (AMD EPYC).", "Together these used 13 vCPU-minutes."]}}